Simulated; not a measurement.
{"formula": "C16H21ClNRu", "space_group": "P-1", "property": "electric field gradients and quadrupole couplings", "method": {"name": "r²SCAN+rVV10", "program": "dft", "known_error": "In our tests on 74 crystals, 83 quadrupole couplings of various elements lay typically 10% from the measured ones, and within 25% four times in five, though small ones can be far off."}, "notes": ["The gradients are for atoms at rest. Vzz is the tensor's principal value of largest size. A coupling is the size of eQVzz/h, for the isotope's tabulated quadrupole moment Q (Stone, IAEA, INDC(NDS)-0833, 2021). A site's number counts its element's sites in the structure's order.", "Our tests had no ²H, and no ¹⁴N in a molecule. Where water or a CH₃, NH₃ or NH₄ group turns, a measured coupling is an average, and can be far smaller."], "caution": "Some of these results are doubtful; see the notes after them.", "values": {"sites": {"N": {"Vzz_1e21_V_per_m2": 2.6, "asymmetry": 0.78, "isotope": "14N", "quadrupole_coupling_size_MHz": 1.28, "highest_NQR_line_MHz": 1.21}, "H1": {"Vzz_1e21_V_per_m2": 2.82, "asymmetry": 0.03, "isotope": "2H", "quadrupole_coupling_size_MHz": 0.195, "highest_NQR_line_MHz": 0.148}, "H2": {"Vzz_1e21_V_per_m2": 2.73, "asymmetry": 0.01, "isotope": "2H", "quadrupole_coupling_size_MHz": 0.188, "highest_NQR_line_MHz": 0.142}, "H3": {"Vzz_1e21_V_per_m2": 2.74, "asymmetry": 0.05, "isotope": "2H", "quadrupole_coupling_size_MHz": 0.189, "highest_NQR_line_MHz": 0.145}, "H4": {"Vzz_1e21_V_per_m2": 2.72, "asymmetry": 0.03, "isotope": "2H", "quadrupole_coupling_size_MHz": 0.188, "highest_NQR_line_MHz": 0.142}, "H5": {"Vzz_1e21_V_per_m2": 2.72, "asymmetry": 0.03, "isotope": "2H", "quadrupole_coupling_size_MHz": 0.188, "highest_NQR_line_MHz": 0.143}, "H6": {"Vzz_1e21_V_per_m2": 2.83, "asymmetry": 0.04, "isotope": "2H", "quadrupole_coupling_size_MHz": 0.195, "highest_NQR_line_MHz": 0.148}, "H7": {"Vzz_1e21_V_per_m2": 3.34, "asymmetry": 0.09, "isotope": "2H", "quadrupole_coupling_size_MHz": 0.231, "highest_NQR_line_MHz": 0.178}, "H8": {"Vzz_1e21_V_per_m2": 2.89, "asymmetry": 0.05, "isotope": "2H", "quadrupole_coupling_size_MHz": 0.2, "highest_NQR_line_MHz": 0.152}, "H9": {"Vzz_1e21_V_per_m2": 2.83, "asymmetry": 0.04, "isotope": "2H", "quadrupole_coupling_size_MHz": 0.195, "highest_NQR_line_MHz": 0.148}, "H10": {"Vzz_1e21_V_per_m2": 2.69, "asymmetry": 0.04, "isotope": "2H", "quadrupole_coupling_size_MHz": 0.186, "highest_NQR_line_MHz": 0.141}, "H11": {"Vzz_1e21_V_per_m2": 2.81, "asymmetry": 0.03, "isotope": "2H", "quadrupole_coupling_size_MHz": 0.194, "highest_NQR_line_MHz": 0.147}, "H12": {"Vzz_1e21_V_per_m2": 2.79, "asymmetry": 0.03, "isotope": "2H", "quadrupole_coupling_size_MHz": 0.193, "highest_NQR_line_MHz": 0.146}, "H13": {"Vzz_1e21_V_per_m2": 2.89, "asymmetry": 0.09, "isotope": "2H", "quadrupole_coupling_size_MHz": 0.2, "highest_NQR_line_MHz": 0.154}, "H14": {"Vzz_1e21_V_per_m2": 2.89, "asymmetry": 0.06, "isotope": "2H", "quadrupole_coupling_size_MHz": 0.2, "highest_NQR_line_MHz": 0.153}, "H15": {"Vzz_1e21_V_per_m2": 2.78, "asymmetry": 0.03, "isotope": "2H", "quadrupole_coupling_size_MHz": 0.192, "highest_NQR_line_MHz": 0.146}, "H16": {"Vzz_1e21_V_per_m2": 2.9, "asymmetry": 0.06, "isotope": "2H", "quadrupole_coupling_size_MHz": 0.2, "highest_NQR_line_MHz": 0.153}, "H17": {"Vzz_1e21_V_per_m2": 2.8, "asymmetry": 0.04, "isotope": "2H", "quadrupole_coupling_size_MHz": 0.194, "highest_NQR_line_MHz": 0.147}, "H18": {"Vzz_1e21_V_per_m2": 2.76, "asymmetry": 0.04, "isotope": "2H", "quadrupole_coupling_size_MHz": 0.191, "highest_NQR_line_MHz": 0.145}, "H19": {"Vzz_1e21_V_per_m2": 2.72, "asymmetry": 0.04, "isotope": "2H", "quadrupole_coupling_size_MHz": 0.188, "highest_NQR_line_MHz": 0.143}, "H20": {"Vzz_1e21_V_per_m2": 2.76, "asymmetry": 0.03, "isotope": "2H", "quadrupole_coupling_size_MHz": 0.19, "highest_NQR_line_MHz": 0.144}, "H21": {"Vzz_1e21_V_per_m2": 2.76, "asymmetry": 0.05, "isotope": "2H", "quadrupole_coupling_size_MHz": 0.191, "highest_NQR_line_MHz": 0.145}, "Ru": {"Vzz_1e21_V_per_m2": -13.0, "asymmetry": 0.93, "isotope": "101Ru", "quadrupole_coupling_size_MHz": 144, "highest_NQR_line_MHz": 38.7}, "C1": {"Vzz_1e21_V_per_m2": 0.82, "asymmetry": 0.05}, "C2": {"Vzz_1e21_V_per_m2": 2.93, "asymmetry": 0.25}, "C3": {"Vzz_1e21_V_per_m2": -2.8, "asymmetry": 0.46}, "C4": {"Vzz_1e21_V_per_m2": 2.9, "asymmetry": 0.12}, "C5": {"Vzz_1e21_V_per_m2": 3.14, "asymmetry": 0.09}, "C6": {"Vzz_1e21_V_per_m2": 1.01, "asymmetry": 0.47}, "C7": {"Vzz_1e21_V_per_m2": 0.77, "asymmetry": 0.46}, "C8": {"Vzz_1e21_V_per_m2": 2.44, "asymmetry": 0.11}, "C9": {"Vzz_1e21_V_per_m2": 1.56, "asymmetry": 0.15}, "C10": {"Vzz_1e21_V_per_m2": 2.28, "asymmetry": 0.34}, "C11": {"Vzz_1e21_V_per_m2": 2.92, "asymmetry": 0.05}, "C12": {"Vzz_1e21_V_per_m2": 2.9, "asymmetry": 0.19}, "C13": {"Vzz_1e21_V_per_m2": 2.82, "asymmetry": 0.03}, "C14": {"Vzz_1e21_V_per_m2": 2.9, "asymmetry": 0.09}, "C15": {"Vzz_1e21_V_per_m2": 0.94, "asymmetry": 0.42}, "C16": {"Vzz_1e21_V_per_m2": 0.93, "asymmetry": 0.81}, "Cl": {"Vzz_1e21_V_per_m2": 13.0, "asymmetry": 0.19, "Vzz_axis": "towards a neighbouring Ru", "isotope": "35Cl", "quadrupole_coupling_size_MHz": 25.7, "highest_NQR_line_MHz": 12.9}}}, "structure": {"cell": {"a": 9.17, "b": 9.331, "c": 10.088, "alpha": 63.58, "beta": 81.84, "gamma": 68.63}, "sites": [["N", "2i", 0.0931, 0.4406, 0.1473], ["H", "2i", 0.0087, 0.6189, 0.341], ["H", "2i", 0.0499, 0.7599, 0.1629], ["H", "2i", 0.0286, 0.1498, 0.282], ["H", "2i", 0.0605, 0.049, 0.0872], ["H", "2i", 0.0914, 0.1597, 0.7269], ["H", "2i", 0.1225, 0.57, 0.5511], ["H", "2i", 0.1265, 0.5381, 0.1365], ["H", "2i", 0.148, 0.9097, 0.5203], ["H", "2i", 0.2406, 0.9593, 0.1851], ["H", "2i", 0.2282, 0.9221, 0.0299], ["H", "2i", 0.2601, 0.6369, 0.5918], ["H", "2i", 0.3243, 0.4771, 0.527], ["H", "2i", 0.2891, 0.4287, 0.3188], ["H", "2i", 0.3402, 0.9258, 0.656], ["H", "2i", 0.3922, 0.0903, 0.2297], ["H", "2i", 0.4115, 0.1879, 0.5549], ["H", "2i", 0.4515, 0.5652, 0.756], ["H", "2i", 0.4107, 0.6299, 0.237], ["H", "2i", 0.4469, 0.5928, 0.0765], ["H", "2i", 0.4514, 0.9872, 0.8711], ["H", "2i", 0.4834, 0.7904, 0.868], ["Ru", "2i", 0.1357, 0.4419, 0.9385], ["C", "2i", 0.0426, 0.2658, 0.7584], ["C", "2i", 0.1129, 0.1563, 0.3422], ["C", "2i", 0.1526, 0.3033, 0.2846], ["C", "2i", 0.1681, 0.2798, 0.8258], ["C", "2i", 0.181, 0.0225, 0.4752], ["C", "2i", 0.187, 0.017, 0.0753], ["C", "2i", 0.2393, 0.5263, 0.5977], ["C", "2i", 0.2283, 0.1703, 0.9742], ["C", "2i", 0.2547, 0.3952, 0.7538], ["C", "2i", 0.2588, 0.3141, 0.364], ["C", "2i", 0.2891, 0.0317, 0.5523], ["C", "2i", 0.3275, 0.1789, 0.4959], ["C", "2i", 0.3558, 0.2156, 0.9935], ["C", "2i", 0.373, 0.3514, 0.8591], ["C", "2i", 0.4579, 0.1285, 0.1286], ["C", "2i", 0.4977, 0.4284, 0.8244], ["Cl", "2i", 0.1879, 0.7072, 0.8906]], "relaxed_in": "r²SCAN+rVV10", "starting_structure": "a measured one from the Crystallography Open Database"}, "ground_state": {"method": "r²SCAN+rVV10", "program": "dft", "energy_above_hull_meV_per_atom": 134, "magnetic_order": "none"}, "notes_on_the_results": {"notes": ["By Löwdin's projections, Cl's p orbital along the axis of Vzz holds 1.73 electrons, and the two across it 1.93 each on average. These counts move charge from anions to cations, so they compare only between sites with like neighbours, and to about 0.03 electron. In our tests such counts followed large changes of a gradient, but not always those of about 10%.", "Where the asymmetry is near 1, Vzz's sign and axis say little.", "The remaining notes are on the crystal's structure and ground state.", "In our tests on crystals of molecules, so narrow a gap in r²SCAN+rVV10 was typically 25 to 40% narrower than HSE06's."]}, "run_times": {"this_property": ["r²SCAN+rVV10 single point with electric field gradients (80 atoms, 60 k-points): 45 s on 16 vCPUs (Intel Xeon).", "r²SCAN+rVV10 single point (80 atoms, 60 k-points): 2.0 min on 16 vCPUs (Intel Xeon).", "Together these used 44 vCPU-minutes."]}}